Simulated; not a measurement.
{"formula": "Rb12O5F2", "space_group": "C2/m", "property": "band gap", "method": {"name": "HSE06, without phonons or spin–orbit coupling, but for the values that name the coupling", "program": "dft", "known_error": "In our tests on 150 semiconductors to which it gave 1 to 4 eV, HSE06 missed the measured gap by 0.3 eV on average, and was up to about 1 eV too narrow in ionic ones."}, "notes": ["Coordinates of k are in the reciprocal axes of the conventional cell."], "structure": {"cell": {"a": 15.714, "b": 7.074, "c": 9.089, "beta": 106.2}, "sites": [["Rb", "4i", 0.0508, 0, 0.2984], ["Rb", "4i", 0.5002, 0, 0.7182], ["Rb", "8j", 0.1555, 0.253, 0.059], ["Rb", "8j", 0.181, 0.2625, 0.6095], ["O", "2a", 0, 0, 0], ["O", "4i", 0.3019, 0, 0.1497], ["O", "4i", 0.3207, 0, 0.6566], ["F", "4h", 0, 0.2318, 0.5]], "relaxed_in": "r²SCAN+rVV10", "starting_structure": "a calculated one from the Alexandria database"}, "values": {"band_gap_eV": 2.15, "gap_type": "indirect", "valence_top_at": "zone-boundary point k = (1, 0, 0)", "conduction_bottom_at": "Γ", "least_direct_gap_eV": 2.23, "least_direct_gap_at": "Γ", "band_gap_with_spin_orbit_eV": 2.15}, "ground_state": {"method": "r²SCAN+rVV10", "program": "dft", "energy_above_hull_meV_per_atom": 54, "band_gap_eV": 1.23, "magnetic_order": "none"}, "notes_on_the_results": {"notes": ["Spin–orbit coupling doesn't change the gap in r²SCAN on this structure, and so is taken not to change HSE06's."]}, "run_times": {"this_property": ["HSE06 single point with band energies (19 atoms, 36 k-points, bands at 3 k-points): 32 s on 32 vCPUs (Intel Xeon).", "r²SCAN single point (19 atoms, 30 k-points): 21 s on 4 vCPUs (Intel Xeon).", "r²SCAN single point (19 atoms, 96 k-points): 15 s on 16 vCPUs (Intel Xeon).", "r²SCAN single point with band energies (19 atoms, 30 k-points, bands at 66 k-points): 17 s on 16 vCPUs (Intel Xeon).", "r²SCAN single point with band energies (19 atoms, 30 k-points, bands at 10 k-points): 18 s on 4 vCPUs (Intel Xeon).", "r²SCAN+SOC single point with band energies (19 atoms, 30 k-points, with a search for the band edges over many further k-points): 33 s on 16 vCPUs (Intel Xeon).", "Together these used 37 vCPU-minutes.", "Of these, the runs added for a study of the band edges with spin–orbit coupling (methods run: r²SCAN, r²SCAN+SOC) used 20 vCPU-minutes.", "A calculation may also rest on runs that weren't added for it."]}}